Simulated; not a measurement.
{"formula": "Cu3(P2O7)2", "space_group": "P-1", "property": "relaxed structure and formation energy", "method": {"name": "r²SCAN", "program": "dft", "known_error": "On oxides and halides in our tests, it missed measured formation enthalpies by 0.07 eV per atom and volumes by 1% on average. Its competing phases and elements may have used any of our builds. Put on one zero, their energies agreed within 0.13 meV per atom in nine of ten, but about one magnetic run in fifty ended in another state."}, "notes": ["The hull is built from a list of measured and predicted phases of these elements, in the same method. Most of those were relaxed by a learned potential and then loosely by DFT, which in a few left the potential's cell as it was.", "In our tests the cohesive energies of 22 transition metals missed by 0.4 eV per atom on average, and a compound carries its elements' errors in proportion.", "A label such as Cu1 counts that element's sites, in the structure's order.", "The formation energy is relative to fcc Cu, black P (measured enthalpies usually start from red P or else from white P, which lies higher) and O₂ molecules.", "Its gap is called direct or indirect in the zone of the magnetic cell, which is twice as large as the crystal's primitive cell and folds its bands.", "r²SCAN can choose the wrong magnetic order, or give one to a crystal that really has none."], "caution": "Some of these results are doubtful; see the notes after them.", "values": {"formation_energy_eV_per_atom": -1.744, "energy_above_hull_meV_per_atom": 51, "cohesive_energy_eV_per_atom": 4.84, "band_gap_eV": 0.36, "gap_is_direct": false, "least_direct_gap_eV": 0.38, "density_g_per_cm3": 3.93, "volume_Å3_per_atom": 10.84, "magnetic_order": "antiferromagnetic", "kind_of_order_is_decided_in_this_method": true, "net_moment_μB_per_formula_unit": 0.0, "dimensions_of_bonding": 3, "is_polar": false, "nearest_neighbours_Å": {"P–O": 1.49, "Cu–O": 1.87}, "neighbours": {"Cu1": "6 O (2 at 1.91, 2 at 2.07 and 2 at 2.27 Å) [CuO₆ octahedron, uneven bonds, angles 76 to 104°]", "Cu2": "6 O at 1.87 to 2.06 Å [CuO₆ octahedron, uneven bonds, angles 81 to 98°]", "P1 and P2": "4 O at 1.49 to 1.61 Å", "O1": "1 P at 1.54 Å and 2 Cu at 2.01 and 2.27 Å", "O2 and O7": "1 P at 1.54 to 1.56 Å and 2 Cu at 2.01 to 2.07 Å", "O3, O5 and O6": "1 P at 1.49 to 1.52 Å and 1 Cu at 1.87 to 1.95 Å (P–O–Cu 128 to 134°)", "O4": "2 P at 1.61 Å (124° apart)"}, "shortest_distances_of_other_pairs_Å": {"Cu–Cu": 3.07}, "lowest_mixture_of_other_formulas": [{"formula": "Cu2P2O7", "space_group": "C2/c", "share_of_atoms": 0.524, "formation_energy_eV_per_atom": -1.811, "structure_is_from": "the Materials Project"}, {"formula": "CuP2O6", "space_group": "C2/c", "share_of_atoms": 0.429, "formation_energy_eV_per_atom": -1.973, "structure_is_from": "the Materials Project"}, {"formula": "O2", "space_group": "C2/m", "share_of_atoms": 0.048, "formation_energy_eV_per_atom": -0.028, "structure_is_from": "the Materials Project"}], "energy_above_that_mixture_meV_per_atom": 51}, "structure": {"cell": {"a": 4.674, "b": 7.245, "c": 7.913, "alpha": 65.19, "beta": 83.33, "gamma": 69.55}, "sites": [["Cu", "1a", 0, 0, 0], ["Cu", "2i", -0.0069, 0.1781, 0.5593], ["P", "2i", 0.3683, 0.1439, 0.2001], ["P", "2i", 0.3821, 0.4558, 0.3252], ["O", "2i", 0.2284, 0.7015, 0.2564], ["O", "2i", 0.2256, 0.0343, 0.3873], ["O", "2i", 0.2243, 0.1571, 0.0347], ["O", "2i", 0.3025, 0.3882, 0.1716], ["O", "2i", 0.2732, 0.611, 0.6584], ["O", "2i", 0.2614, 0.3341, 0.5087], ["O", "2i", 0.2812, 0.9606, 0.7873]], "relaxed_in": "r²SCAN", "before_relaxation": {"source": "a calculated one from the Materials Project", "space_group": "P-1", "cell": {"a": 4.847, "b": 7.037, "c": 8.482, "alpha": 67.97, "beta": 75.66, "gamma": 72.09}, "sites": [["Cu", "1a", 0, 0, 0], ["Cu", "2i", 0.0359, 0.1691, 0.5592], ["P", "2i", 0.3505, 0.1576, 0.1839], ["P", "2i", 0.3768, 0.4869, 0.2972], ["O", "2i", 0.1739, 0.7133, 0.2662], ["O", "2i", 0.1834, 0.0524, 0.371], ["O", "2i", 0.2173, 0.1573, 0.0412], ["O", "2i", 0.2964, 0.4016, 0.1645], ["O", "2i", 0.3029, 0.5212, 0.7332], ["O", "2i", 0.3076, 0.3311, 0.4809], ["O", "2i", 0.3205, 0.9446, 0.815]]}}, "notes_on_the_results": {"notes": ["DFT reaches this structure both by itself and after a learned potential has taken the relaxation's first steps. No distortion of lower symmetry was looked for, except any that an order of spins or orbitals brings, so the crystal may be unstable against one.", "The crystal's relaxation moved far from the starting structure.", "Through its 6 O, each Cu shares edges with 2 Cu, and corners with 6 P. Through its 4 O, P1 shares corners with 5 Cu and 1 P (P–O–P 124°). Through its 4 O, P2 shares corners with 4 Cu and 1 P (P–O–P 124°).", "Another structure of this formula, one from the Materials Project in space group P2_1/c, lies 6 meV per atom above the crystal.", "Without a U, the gap in r²SCAN of a compound with moments on an open d shell can be several times too narrow."]}, "run_times": {"relaxation_and_ground_state": ["The learned potential PET-MAD, first guess at the structure, which DFT may not use (21 atoms): 14 s on 4 vCPUs (Intel Xeon).", "r²SCAN single point, 63 runs: from 7 s (21 atoms, 96 k-points, spin-polarised, light settings) to 2.1 min (21 atoms, 504 k-points, spin-polarised) on 16 vCPUs, summing to 29 min.", "r²SCAN relaxation, 8 runs (spin-polarised): from 11 s (21 atoms, 96 k-points, 3 steps) to 91 s (42 atoms, 96 k-points, 8 steps) on 16 vCPUs, summing to 5.7 min.", "r²SCAN relaxation, with its SCF unconverged (21 atoms, 64 k-points, spin-polarised, 8 steps): 11 min on 16 vCPUs (Intel Xeon).", "r²SCAN relaxation (21 atoms, 64 k-points, spin-polarised, 18 steps): 16 min on 16 vCPUs (AMD EPYC).", "r²SCAN single point with band energies, 2 runs (42 atoms, 252 k-points, spin-polarised): 1.8 min (bands at 186 k-points) and 2.2 min (bands at 76 k-points) on 16 vCPUs.", "Together these used 17 vCPU-hours."]}}